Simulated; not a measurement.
{"formula": "Sc2Cr2O7", "space_group": "C2/m", "property": "magnetic ordering temperature, exchange couplings and magnons", "method": {"name": "r²SCAN linear response, with a classical Monte Carlo", "program": "The DFT code and UppASD 6.0.2"}, "notes": ["These values belong to the calculated collinear order, which may well not be the real one, and another order would have others.", "The spins are turned slightly, with all the electrons free to relax, and the energy is mapped on E = −Σ J e·e over pairs of unit vectors, so a positive J favours parallel spins.", "The response leaves out the U with which the crystal was relaxed.", "The model leaves out anisotropy, which can hold a collinear order against a small gain.", "The Curie–Weiss temperature is much rougher than an ordering temperature, and can have the wrong sign where couplings compete.", "A coupling's neighbours are the number of such pairs that an atom of its first site has, on average.", "With the same couplings, quantum spins S would have mean-field and Curie–Weiss temperatures (S + 1)/S times as large as these classical ones.", "The remaining notes are on the crystal's structure and ground state.", "In our tests on oxides, the gap in r²SCAN with a U missed measured ones by 0.5 eV on average, and was about as often too wide as too narrow.", "r²SCAN+U can choose the wrong magnetic order, or give one to a crystal that really has none."], "caution": "Some of these results are doubtful; see the notes after them.", "values": {"neel_temperature_K": null, "mean_field_temperature_K": null, "curie_weiss_temperature_K": -220, "model_keeps_the_order": false, "magnon_bandwidth_meV": null, "mean_spins_with_what_they_induce_μB": {"Cr": 1.86}, "chief_couplings": [{"pair": "Cr–Cr", "distance_Å": 3.08, "neighbours": 1, "spins": "parallel", "J_meV": 6.2}, {"pair": "Cr–Cr", "distance_Å": 3.52, "neighbours": 1, "spins": "opposed", "J_meV": -66.2}, {"pair": "Cr–Cr", "distance_Å": 5.44, "neighbours": 1, "spins": "opposed", "J_meV": -0.5}, {"pair": "Cr–Cr", "distance_Å": 5.44, "neighbours": 4, "spins": "half opposed", "J_meV": 0.1}, {"pair": "Cr–Cr", "distance_Å": 5.95, "neighbours": 2, "spins": "half opposed", "J_meV": 0.6}]}, "structure": {"cell": {"a": 6.26, "b": 8.903, "c": 5.022, "beta": 100.47}, "sites": [["Sc", "4g", 0, 0.3115, 0], ["Cr", "4i", 0.2535, 0, 0.3944], ["O", "2c", 0, 0, 0.5], ["O", "4i", 0.4302, 0, 0.7264], ["O", "8j", 0.2291, 0.1686, 0.2021]], "relaxed_in": "r²SCAN+U (U = 1 eV on Cr)", "starting_structure": "a calculated one from the Alexandria database"}, "ground_state": {"method": "r²SCAN+U", "program": "dft", "energy_above_hull_meV_per_atom": 71, "magnetic_order": "antiferromagnetic"}, "notes_on_the_results": {"notes": ["In this calculation it is an insulator.", "All of one atom's couplings add up to: Cr +72.6 meV. In such a sum each counts as positive where it favours this order. The model fades them out between 7 and 14 Å, and each sum is of the faded ones, though the chief couplings are given whole. In the model, parallel spins lie 65 meV per spin above this order, with the structure held.", "Cooled in UppASD, the model ends in a spiral or canted state, 0.75 meV per spin below this order. That gain is 2.0% of the cooled state's energy. In that state the Cr–Cr pairs at 5.95 Å that are opposed in this order have a mean cosine of +0.97, and the Cr–Cr pairs at 7.01 Å that are opposed in this order have a mean cosine of +0.99.", "In a classical Monte Carlo (UppASD) the cooled state orders at 34 K, against 286 K in mean field. Since that state isn't the collinear order that was calculated, neither of its temperatures is given as a value.", "The response is on a k-mesh of 72 points, with a smearing of 0.05 eV.", "For Cr, Mn, Fe and Ni, r²SCAN's couplings are usually too strong (judging by Alaei et al., arXiv:2504.15764). Classical spins order too low, which partly hides that in the temperature."]}, "run_times": {"this_property": ["r²SCAN single point (22 atoms, 60 k-points, spin-polarised, light settings): 16 s on 16 vCPUs (AMD EPYC).", "r²SCAN single point with exchange couplings (22 atoms, 72 k-points, spin-polarised): 7.7 min on 16 vCPUs (Intel Xeon).", "UppASD, classical Heisenberg Monte Carlo temperature scan with the model's ground state (4 spins and 330 couplings per cell, supercells of some thousands of spins): 27 min on 2 vCPUs (AMD EPYC).", "Together these used 3.0 vCPU-hours."]}}